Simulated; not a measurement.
{"material": "amorphous AlTaO₄ on monolayer MoS₂", "family": "amorphous insulators on monolayer channels", "design": {"channel": "MoS2", "host": "Ta", "guest": "Al", "share": 0.5, "nitrogen": 0}, "what": "one periodic stack of amorphous AlTaO₄ and monolayer MoS₂, with two interfaces", "formula": "Al20Mo12Ta20H8O84S24", "method": "A stack is periodic, with one perfect trigonal prismatic sheet of 12 formula units between the two faces of a film of the insulator. The film was melted and quenched alone by the learned potential PET-MAD, with every mass set to 25 u, and four hydrogens on each face, which extra anions balance (two H₂O in an oxide). Restraints kept it within 21 Å, the anions apart, and each hydrogen on an anion near its face. That potential, with D3's dispersion, laid the sheet on the film and set the stack's height. Then r²SCAN+rVV10 relaxed its atoms for up to about eight steps at Γ, and r²SCAN at one other k-point lined up the sheet and the film's middle by the potentials at their atoms. The insulator's edges are medians over 6 cells of the glass alone, which PET-MAD quenched and r²SCAN relaxed. They are from PBE0 with 1/ε∞ of exact exchange, in one snapshot of PET-MAD's zero-point and 300 K vibrations. The sheet is cut from the 2H crystal, as r²SCAN+rVV10 relaxes that. Its edges are the free sheet's in HSE06, each moved as spin–orbit coupling moves r²SCAN's. The code is our DFT code, but for the crystal, the spin–orbit shifts and the glass's ε∞, which are VASP's.", "check_against_measurements": {"summary": "This method failed its check, against 20 barriers for holes by photoemission on MoS₂ and WS₂ of one or more layers. A change of insulator was 1.31 eV off (root mean square), where 0.5 was allowed and predicting no change gives 1.28. The values were 1.0 eV off, and the worst, one each of TiO₂ and ZnO, 2.5 eV. Three changes of channel on silica were 0.95 eV off, against 0.57. Six conduction edges by internal photoemission were from 0.4 eV too low to 1.4 eV too high. These figures are from before hydrogen was tethered to the anions in the melt. The channel's gap, which the barrier for electrons subtracts, is unchecked, as are the density, the permittivity and the bonds.", "properties": {}}, "caveats": ["The barriers rest on the dipoles of the film's faces, which the potential and the assumed amount of hydrogen set, and the standard errors leave that out. The potential feels no long-range field, and nothing keeps a film unpolarised. So a stack's barriers are for the film's middle, between faces whose own can differ by 2 eV. An insulator that is grown on a sheet may meet it quite differently, and its screening of the sheet's gap isn't included.", "A stack has a gap if r²SCAN gives it over 0.3 eV at its one k-point. The others are averaged in, and the mean is unsound if they are the majority.", "By our own rule, a cell is partly crystallised if its cations' strongest Bragg peak is over half a perfect crystal's. Glassy ones have 0.15 to 0.4 of it, and some lie between.", "The hybrid's gaps of these glasses can miss those of real films by about 2 eV either way. Silica's is 9.9 eV against a measured 8.9 (Afanas'ev and Stesmans, 2000).", "The quick quench leaves defects in some films, such as molecules of water, or silicon with under four anions."], "against_photoemission": "This very pair wasn't compared. In the check's Al₂O₃ on monolayer MoS₂, the insulator's conduction edge over the channel's valence edge is 0.31 eV above one group's measured value, and the barrier for holes is 0.61 eV below one group's measured value. In the check's Al₂O₃ on multilayer MoS₂, the barrier for holes is within 0.1 eV of the median of 2 series of measurements (whose values span 0.0 eV). In the check's Al₀.₅₇Hf₀.₄₃O₁.₇₂ on multilayer MoS₂, the barrier for holes is 0.18 eV below one group's measured value. In the check's Al₀.₇₁Hf₀.₂₉O₁.₆₅ on multilayer MoS₂, the barrier for holes is 0.25 eV below one group's measured value. This design may miss by another amount.", "this_stack": {"electron_barrier_ev": 1.464, "hole_barrier_ev": 2.808, "r2scan_gap_at_one_k_point_ev": 2.108}, "mean_of_all_stacks": {"electron_barrier_ev": 1.552, "hole_barrier_ev": 2.721, "percent_with_a_gap": 100.0}, "partly_crystallised": false, "strongest_bragg_peak_of_the_cations": 0.175, "closest_pair_across_without_hydrogen": {"atoms": "S–Al", "angstrom": 2.79}, "hydrogens_on_no_anion": 0, "oxygens_with_two_or_more_hydrogens": 0, "quench_ps": 14.1, "structure_from_learned_potential": {"lattice_angstrom": [[11.0, 0.0, 0.0], [-5.5, 9.526, 0.0], [0.0, 0.0, 28.574]], "sites_fractional": [["Mo", 0.1798, 0.6762, 0.0548], ["S", 0.8463, 0.3408, 0.9994], ["S", 0.8479, 0.3401, 0.108], ["Mo", 0.3468, 0.0085, 0.055], ["S", 0.0135, 0.6769, 0.0007], ["S", 0.0127, 0.6739, 0.1092], ["Mo", 0.1796, 0.1741, 0.0547], ["S", 0.848, 0.8415, 0.0007], ["S", 0.8465, 0.841, 0.1091], ["Mo", 0.3476, 0.5075, 0.0547], ["S", 0.013, 0.1727, 0.9999], ["S", 0.0133, 0.1753, 0.1089], ["Mo", 0.5137, 0.8419, 0.0549], ["S", 0.1817, 0.5097, 0.0011], ["S", 0.179, 0.5072, 0.1083], ["Mo", 0.5136, 0.3418, 0.0549], ["S", 0.1794, 0.0072, 0.0008], ["S", 0.1805, 0.0089, 0.1095], ["Mo", 0.6809, 0.6745, 0.0547], ["S", 0.3468, 0.3411, 0.0004], ["S", 0.3466, 0.3415, 0.1092], ["Mo", 0.8471, 0.0076, 0.0549], ["S", 0.5143, 0.6751, 0.0008], ["S", 0.5135, 0.6747, 0.109], ["Mo", 0.6807, 0.1742, 0.0544], ["S", 0.3468, 0.8425, 0.0006], ["S", 0.3468, 0.8418, 0.1094], ["Mo", 0.8467, 0.5077, 0.0543], ["S", 0.5132, 0.1751, 0.0006], ["S", 0.5149, 0.1758, 0.1092], ["Mo", 0.0135, 0.8414, 0.0554], ["S", 0.68, 0.5077, 0.0], ["S", 0.6804, 0.5085, 0.1089], ["Mo", 0.0123, 0.3393, 0.0537], ["S", 0.6809, 0.007, 0.0006], ["S", 0.6805, 0.0085, 0.1092], ["Ta", 0.7191, 0.8415, 0.2807], ["O", 0.0781, 0.789, 0.844], ["O", 0.1765, 0.2092, 0.6291], ["O", 0.3005, 0.0727, 0.3378], ["O", 0.2327, 0.1361, 0.2608], ["O", 0.997, 0.1052, 0.5585], ["O", 0.6408, 0.7236, 0.4521], ["O", 0.6004, 0.2343, 0.836], ["O", 0.6604, 0.0463, 0.4166], ["O", 0.8536, 0.0532, 0.6296], ["O", 0.907, 0.4579, 0.811], ["O", 0.0404, 0.5418, 0.9168], ["O", 0.5953, 0.4665, 0.4762], ["O", 0.3394, 0.7226, 0.6934], ["O", 0.4366, 0.7538, 0.4009], ["Ta", 0.3491, 0.4683, 0.7739], ["O", 0.4531, 0.5247, 0.569], ["O", 0.8849, 0.5559, 0.6109], ["Al", 0.1814, 0.6335, 0.7255], ["O", 0.3809, 0.5477, 0.4835], ["Ta", 0.0274, 0.6584, 0.4694], ["O", 0.0917, 0.8575, 0.3137], ["Ta", 0.8684, 0.1749, 0.562], ["O", 0.9268, 0.2539, 0.396], ["Al", 0.729, 0.3773, 0.2436], ["Al", 0.3642, 0.9441, 0.4675], ["Al", 0.835, 0.1375, 0.4422], ["O", 0.0362, 0.5349, 0.6879], ["O", 0.0502, 0.9743, 0.488], ["Ta", 0.1055, 0.0335, 0.3063], ["Ta", 0.7154, 0.4704, 0.43], ["Ta", 0.8192, 0.1153, 0.6904], ["O", 0.5661, 0.0512, 0.9042], ["O", 0.8203, 0.4551, 0.1939], ["O", 0.0102, 0.6878, 0.5307], ["Al", 0.5374, 0.8888, 0.5448], ["O", 0.7698, 0.2566, 0.6932], ["O", 0.0624, 0.9428, 0.3931], ["Al", 0.3625, 0.7126, 0.8424], ["Al", 0.183, 0.5209, 0.902], ["O", 0.6048, 0.7236, 0.6431], ["Ta", 0.6281, 0.8501, 0.41], ["O", 0.7228, 0.2087, 0.2425], ["O", 0.5012, 0.5355, 0.7287], ["O", 0.2909, 0.3113, 0.8149], ["O", 0.4654, 0.8829, 0.4912], ["Ta", 0.1125, 0.3065, 0.3882], ["O", 0.0093, 0.9684, 0.6822], ["O", 0.8748, 0.2162, 0.4973], ["Al", 0.7332, 0.408, 0.8287], ["O", 0.1841, 0.8301, 0.4486], ["O", 0.6279, 0.2861, 0.4144], ["O", 0.2864, 0.2614, 0.5422], ["O", 0.1828, 0.724, 0.3679], ["O", 0.0802, 0.9898, 0.7746], ["O", 0.8803, 0.4735, 0.4522], ["Al", 0.8839, 0.6717, 0.5722], ["O", 0.5541, 0.3325, 0.256], ["Al", 0.9316, 0.9297, 0.7383], ["O", 0.396, 0.0038, 0.4084], ["Al", 0.1982, 0.4565, 0.4864], ["Al", 0.1596, 0.8799, 0.7918], ["Ta", 0.2031, 0.9029, 0.3737], ["O", 0.8279, 0.0096, 0.7402], ["Ta", 0.4891, 0.8032, 0.654], ["O", 0.5827, 0.1398, 0.3287], ["O", 0.3418, 0.0533, 0.5061], ["O", 0.1541, 0.4237, 0.5463], ["O", 0.6212, 0.7849, 0.5425], ["O", 0.8927, 0.7087, 0.4449], ["Ta", 0.2722, 0.3917, 0.5859], ["O", 0.6617, 0.4686, 0.786], ["O", 0.68, 0.0511, 0.5612], ["Al", 0.5664, 0.1226, 0.3878], ["O", 0.6126, 0.9767, 0.6776], ["O", 0.1636, 0.7578, 0.756], ["O", 0.0106, 0.248, 0.6933], ["Ta", 0.6846, 0.5638, 0.7323], ["Al", 0.2557, 0.6408, 0.3984], ["O", 0.7119, 0.6167, 0.5516], ["Al", 0.9442, 0.8956, 0.4399], ["O", 0.8754, 0.817, 0.5993], ["O", 0.1589, 0.5763, 0.4551], ["Al", 0.2404, 0.1593, 0.7794], ["O", 0.3617, 0.6762, 0.9049], ["O", 0.893, 0.3161, 0.6052], ["O", 0.4346, 0.6235, 0.8132], ["O", 0.3205, 0.0549, 0.8979], ["O", 0.1436, 0.9736, 0.5862], ["Ta", 0.6226, 0.4831, 0.312], ["O", 0.8209, 0.7475, 0.7419], ["O", 0.6127, 0.9273, 0.2732], ["Ta", 0.0131, 0.0151, 0.6206], ["Al", 0.4054, 0.1926, 0.2893], ["O", 0.8039, 0.5307, 0.8751], ["O", 0.2662, 0.2703, 0.7296], ["O", 0.4184, 0.8866, 0.8304], ["Al", 0.6885, 0.7341, 0.5908], ["O", 0.9134, 0.9697, 0.2889], ["O", 0.7439, 0.8229, 0.2171], ["O", 0.2731, 0.4574, 0.6469], ["O", 0.182, 0.5914, 0.8441], ["O", 0.6962, 0.5481, 0.3743], ["O", 0.6197, 0.6408, 0.2881], ["O", 0.8405, 0.978, 0.4356], ["O", 0.4255, 0.0502, 0.2561], ["O", 0.787, 0.4819, 0.2938], ["O", 0.2189, 0.4881, 0.3684], ["O", 0.6941, 0.8404, 0.3523], ["O", 0.3171, 0.0561, 0.8011], ["Al", 0.185, 0.3045, 0.6827], ["O", 0.1228, 0.1831, 0.347], ["Ta", 0.994, 0.5953, 0.8586], ["O", 0.7392, 0.4807, 0.6871], ["Ta", 0.1951, 0.07, 0.5294], ["O", 0.1578, 0.3086, 0.4507], ["Ta", 0.5569, 0.6021, 0.506], ["Al", 0.5861, 0.0683, 0.2765], ["O", 0.432, 0.8252, 0.5951], ["O", 0.4485, 0.3391, 0.3299], ["O", 0.1819, 0.3663, 0.9079], ["O", 0.2114, 0.4953, 0.7489], ["Ta", 0.8742, 0.4313, 0.6567], ["Ta", 0.4535, 0.0604, 0.854], ["H", 0.8815, 0.5545, 0.192], ["H", 0.7746, 0.1946, 0.218], ["H", 0.7717, 0.8217, 0.1852], ["H", 0.3905, 0.0336, 0.2246], ["H", 0.6542, 0.129, 0.9139], ["H", 0.4368, 0.6901, 0.9255], ["H", 0.2181, 0.3345, 0.8829], ["H", 0.2219, 0.0093, 0.8905]]}, "structure_after_r2scan": {"lattice_angstrom": [[11.0, 0.0, 0.0], [-5.5, 9.526, 0.0], [0.0, 0.0, 28.574]], "sites_fractional": [["Mo", 0.2093, 0.7058, 0.0547], ["S", 0.8745, 0.3705, 0.9992], ["S", 0.8779, 0.3709, 0.1081], ["Mo", 0.3763, 0.0388, 0.0549], ["S", 0.0428, 0.7069, 0.0003], ["S", 0.0421, 0.7035, 0.1096], ["Mo", 0.2094, 0.2051, 0.0548], ["S", 0.8775, 0.8724, 0.0004], ["S", 0.8753, 0.8709, 0.1094], ["Mo", 0.3766, 0.5378, 0.0544], ["S", 0.0421, 0.2026, 0.9997], ["S", 0.0431, 0.2061, 0.1093], ["Mo", 0.5422, 0.8717, 0.0547], ["S", 0.2105, 0.5394, 0.0003], ["S", 0.2088, 0.5372, 0.1086], ["Mo", 0.543, 0.372, 0.0548], ["S", 0.2088, 0.0378, 0.0005], ["S", 0.2102, 0.0393, 0.1098], ["Mo", 0.7094, 0.7048, 0.0543], ["S", 0.3763, 0.3707, 0.9998], ["S", 0.3763, 0.3721, 0.1094], ["Mo", 0.8764, 0.0386, 0.0551], ["S", 0.5433, 0.7056, 0.9999], ["S", 0.5423, 0.7044, 0.1091], ["Mo", 0.7095, 0.205, 0.0545], ["S", 0.3758, 0.8729, 0.0], ["S", 0.3759, 0.8718, 0.1096], ["Mo", 0.8761, 0.5379, 0.0542], ["S", 0.5423, 0.2052, 0.0], ["S", 0.5437, 0.2058, 0.1095], ["Mo", 0.0432, 0.8718, 0.0555], ["S", 0.7093, 0.538, 0.9996], ["S", 0.7099, 0.5393, 0.1088], ["Mo", 0.0422, 0.3703, 0.0535], ["S", 0.7101, 0.038, 0.0003], ["S", 0.709, 0.0385, 0.1096], ["Ta", 0.7011, 0.8241, 0.2777], ["O", 0.0824, 0.7913, 0.8453], ["O", 0.1686, 0.2031, 0.6287], ["O", 0.2905, 0.0634, 0.34], ["O", 0.2079, 0.1202, 0.2641], ["O", 0.9905, 0.0954, 0.5578], ["O", 0.6374, 0.7179, 0.4515], ["O", 0.6019, 0.2341, 0.8352], ["O", 0.6499, 0.035, 0.4195], ["O", 0.8473, 0.0465, 0.6286], ["O", 0.9103, 0.4567, 0.8118], ["O", 0.0478, 0.5479, 0.9172], ["O", 0.5848, 0.4567, 0.4756], ["O", 0.3363, 0.7147, 0.6975], ["O", 0.4305, 0.7453, 0.4033], ["Ta", 0.3413, 0.4616, 0.7741], ["O", 0.4516, 0.5204, 0.5691], ["O", 0.8767, 0.5465, 0.6099], ["Al", 0.1734, 0.6258, 0.7271], ["O", 0.3752, 0.5421, 0.483], ["Ta", 0.0161, 0.6458, 0.4687], ["O", 0.0868, 0.8442, 0.3131], ["Ta", 0.8561, 0.1616, 0.5634], ["O", 0.9175, 0.2489, 0.3979], ["Al", 0.7079, 0.3572, 0.2438], ["Al", 0.3464, 0.9342, 0.4689], ["Al", 0.8265, 0.1279, 0.4429], ["O", 0.0318, 0.5305, 0.6874], ["O", 0.036, 0.9634, 0.4859], ["Ta", 0.0836, 0.0137, 0.3101], ["Ta", 0.7035, 0.46, 0.429], ["Ta", 0.8138, 0.111, 0.6903], ["O", 0.5657, 0.0415, 0.9016], ["O", 0.7992, 0.4409, 0.195], ["O", 0.0028, 0.6797, 0.5299], ["Al", 0.523, 0.8764, 0.5471], ["O", 0.7625, 0.2506, 0.6934], ["O", 0.0468, 0.9283, 0.389], ["Al", 0.3668, 0.7151, 0.8402], ["Al", 0.1935, 0.5314, 0.9026], ["O", 0.5996, 0.7115, 0.6443], ["Ta", 0.623, 0.8423, 0.4086], ["O", 0.6986, 0.1881, 0.2414], ["O", 0.4922, 0.5242, 0.7284], ["O", 0.2849, 0.306, 0.8149], ["O", 0.4381, 0.8685, 0.4962], ["Ta", 0.1021, 0.2971, 0.3898], ["O", 0.0003, 0.9633, 0.6825], ["O", 0.8657, 0.2031, 0.4985], ["Al", 0.7364, 0.4085, 0.829], ["O", 0.1682, 0.8209, 0.4466], ["O", 0.6157, 0.2754, 0.4131], ["O", 0.2764, 0.2591, 0.5408], ["O", 0.1819, 0.715, 0.3668], ["O", 0.0747, 0.9847, 0.7751], ["O", 0.8689, 0.463, 0.4515], ["Al", 0.8779, 0.6652, 0.5718], ["O", 0.5337, 0.315, 0.2571], ["Al", 0.9257, 0.9273, 0.7393], ["O", 0.3864, 0.9912, 0.4097], ["Al", 0.1929, 0.4502, 0.4871], ["Al", 0.1577, 0.8777, 0.792], ["Ta", 0.1952, 0.8901, 0.3735], ["O", 0.8268, 0.0129, 0.7414], ["Ta", 0.4832, 0.7899, 0.6567], ["O", 0.579, 0.1152, 0.3305], ["O", 0.323, 0.0492, 0.504], ["O", 0.1518, 0.4241, 0.5472], ["O", 0.6126, 0.7774, 0.5426], ["O", 0.8824, 0.697, 0.4432], ["Ta", 0.2689, 0.3888, 0.5858], ["O", 0.6655, 0.4724, 0.7869], ["O", 0.667, 0.0404, 0.5618], ["Al", 0.5565, 0.1089, 0.3891], ["O", 0.6099, 0.966, 0.6778], ["O", 0.1523, 0.7508, 0.756], ["O", 0.0046, 0.2453, 0.6906], ["Ta", 0.6788, 0.5613, 0.7327], ["Al", 0.2507, 0.6312, 0.3989], ["O", 0.7074, 0.6107, 0.5502], ["Al", 0.934, 0.8835, 0.4376], ["O", 0.8668, 0.808, 0.5995], ["O", 0.1511, 0.5681, 0.4551], ["Al", 0.2354, 0.1542, 0.7797], ["O", 0.3716, 0.6872, 0.9028], ["O", 0.8813, 0.3052, 0.605], ["O", 0.4338, 0.6207, 0.8113], ["O", 0.3204, 0.0462, 0.8959], ["O", 0.1358, 0.9686, 0.5846], ["Ta", 0.6044, 0.4673, 0.312], ["O", 0.8105, 0.7466, 0.7421], ["O", 0.5906, 0.905, 0.2698], ["Ta", 0.006, 0.0074, 0.6205], ["Al", 0.381, 0.1795, 0.2893], ["O", 0.8079, 0.5321, 0.8753], ["O", 0.2566, 0.2617, 0.7294], ["O", 0.4195, 0.8868, 0.8256], ["Al", 0.678, 0.7215, 0.5908], ["O", 0.8953, 0.9481, 0.2897], ["O", 0.7364, 0.8132, 0.2145], ["O", 0.2715, 0.4528, 0.6472], ["O", 0.1864, 0.5939, 0.8437], ["O", 0.68, 0.5379, 0.374], ["O", 0.605, 0.6251, 0.2855], ["O", 0.8341, 0.9702, 0.4329], ["O", 0.4053, 0.0345, 0.2595], ["O", 0.7657, 0.4598, 0.2949], ["O", 0.2117, 0.4779, 0.3693], ["O", 0.6796, 0.8277, 0.3501], ["O", 0.3147, 0.0534, 0.7995], ["Al", 0.1797, 0.2992, 0.6823], ["O", 0.1054, 0.1685, 0.3495], ["Ta", 0.998, 0.5962, 0.8591], ["O", 0.7374, 0.4787, 0.688], ["Ta", 0.1773, 0.0665, 0.5281], ["O", 0.149, 0.2994, 0.4523], ["Ta", 0.5516, 0.5962, 0.5052], ["Al", 0.5662, 0.0474, 0.2765], ["O", 0.4234, 0.8104, 0.5984], ["O", 0.4289, 0.3273, 0.3301], ["O", 0.1926, 0.3769, 0.9089], ["O", 0.2004, 0.4856, 0.7497], ["Ta", 0.8676, 0.4267, 0.6573], ["Ta", 0.4558, 0.0579, 0.8522], ["H", 0.8607, 0.5404, 0.1943], ["H", 0.7465, 0.1731, 0.2158], ["H", 0.7898, 0.8283, 0.1861], ["H", 0.3505, 0.9933, 0.2317], ["H", 0.6605, 0.1099, 0.9096], ["H", 0.4493, 0.7093, 0.9234], ["H", 0.2271, 0.3406, 0.8848], ["H", 0.2217, 0.9816, 0.8901]]}, "definitions": "The barrier for holes is the channel's valence edge less the insulator's, and that for electrons is the insulator's conduction edge less the channel's. By our own rule, the glass's valence edge passes over one filled level for every 20 anions, which in oxides usually puts it 0.2 to 0.7 eV under the highest, and with nitrogen can put it further. Its conduction edge passes over up to as many empty levels that are spread over fewer than ten atoms.", "run_times": ["r²SCAN and HSE06 on the channel in our DFT code, 2 runs (3 to 12 atoms): 8 to 30 s each on 16 vCPUs (AMD EPYC, Intel Xeon).", "melt, quench and vibrations of the glass with PET-MAD, 6 runs (108 atoms): 1,697 to 1,790 s each on 4 vCPUs (AMD EPYC).", "r²SCAN relaxation of the glass in our DFT code, 6 runs (108 atoms): 125 to 575 s each on 16 vCPUs (AMD EPYC).", "levels of the glass in our DFT code, once with HSE06 and twice with dielectric-dependent PBE0, 6 runs (108 atoms): 189 to 618 s each on 16 vCPUs (AMD EPYC, Intel Xeon).", "melt and quench of the film with PET-MAD, 16 runs (132 atoms): 754 to 1,590 s each on 4 vCPUs (Intel Xeon).", "relaxation of the sheet on the film with PET-MAD and D3, 16 runs (168 atoms): 228 to 507 s each on 4 vCPUs (AMD EPYC, Intel Xeon).", "r²SCAN+rVV10 relaxation of the stack in our DFT code, 16 runs (168 atoms): 55 to 116 s each on 16 vCPUs (AMD EPYC, Intel Xeon)."]}